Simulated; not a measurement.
{"material": "amorphous In₅₉Zn₃₀Ga₁₁ oxide", "family": "amorphous oxide semiconductors", "design": {"base": "In", "second": "Zn", "second_percent": 30, "third": "Ga", "third_percent": 11, "fourth": null, "fourth_percent": 0}, "nominal_atomic_percent": {"Ga": 4.68, "In": 25.11, "O": 57.45, "Zn": 12.77}, "method": "One cell of this glass, which learned potentials quenched from the melt and DFT then relaxed. One cell's values scatter about the glass's. Springs kept the hot anions from pairing. So fast a quench leaves more disorder than a real glass has, and the composition may really crystallise or unmix. VASP then calculated the cells in r²SCAN+rVV10 at one k-point, without spin. A cell counts as relaxed if no force is over 0.15 eV/Å. A learned potential proposes how the ions follow a strain or a field, and directions in which it slides are pinned. That can leave one cell's modulus a fifth too high. The moduli are Voigt's averages, an upper bound. Neighbours are counted within 1.32 times the cation's usual distance to its three nearest anions, and their means are over the cations. The mean bond length averages each kind of bond's median. The formation energy is from the elements' crystals and molecules, whose runs had their own cutoff and k-meshes, with no correction. The electrons' responses are plain r²SCAN's. ε∞ is from our DFT code, by perturbation theory on a 3×3×3 mesh, with the cells as VASP had relaxed them. The ions' part of κ is VASP's, with Born charges from a finite field at one k-point. The spectrum is VASP's, of independent electrons on a 3×3×3 mesh, with the empty bands raised by HSE06's shift. Tauc's line is fitted where α is 30,000 to 200,000 per cm, and no gap is given where it ends well below the cells' lowest transitions. The index is at 633 nm, from our DFT code's ε∞, with that spectrum's dispersion.", "check_against_measurements": {"summary": "Against measurements on dense films and bulk glasses of oxides and oxynitrides, this method's mean error, and its root-mean-square error in a change, were: density 1% low and 5% (45 cases); Young's modulus 18% low and 21% (29 cases); index 1% high and 3% (34 cases); dielectric constant κ 3% low and 37% (76 cases); Tauc gap 13% low and 23% (31 cases, and 1 with no value). Over amorphous materials of all sorts, they were 1% high and 2% for 50 bond lengths, and 1% high and 13% for 53 coordination numbers. No formation energy or thermal conductivity was compared. Those cases had ε∞ from VASP's finite field at one k-point, so the index and κ with our DFT code's ε∞ haven't been compared with measurements.", "properties": {"density": {"bar": "met", "least_change_taken_as_resolved": "12%"}, "Young's modulus": {"bar": "missed, with an error in a change of 21% (23% among films), against a bar of 11% and 64% for predicting no change", "least_change_taken_as_resolved": "26%"}, "refractive index": {"bar": "missed, with an error in a change of 4.1% among films, against a bar of 3.5% and 19% for predicting no change", "least_change_taken_as_resolved": "7%"}, "dielectric constant κ": {"bar": "missed, with an error in a change of 37% (45% among films), against a bar of 15% and 90% for predicting no change", "least_change_taken_as_resolved": "57%"}, "mean bond length": {"bar": "missed, with an error in a change of 2.7% among films, against a bar of 2% and 22% for predicting no change", "least_change_taken_as_resolved": "4%"}, "mean coordination number": {"bar": "missed, with an error in a change of 13% (15% among films), against a bar of 10% and 69% for predicting no change", "least_change_taken_as_resolved": "17%"}}}, "atoms_in_the_cell": {"Ga": 5, "In": 25, "O": 58, "Zn": 13}, "density_g_per_cm3": 6.469, "youngs_modulus_gpa": 112.513, "mean_coordination": 5.093, "mean_bond_length_angstrom": 2.094, "formation_energy_ev_per_atom": -1.756, "static_dielectric_constant": 15.918, "refractive_index": 2.175, "bulk_modulus_gpa": 113.874, "shear_modulus_gpa": 42.129, "electronic_dielectric_constant": 4.429, "hse06_gap_between_levels_at_gamma_ev": 2.205, "failures": [], "structure_from_the_learned_potential": {"cubic_cell_side_angstrom": 10.863, "positions_angstrom": {"Ga": [[8.054, 3.025, 4.462], [7.446, 9.251, 6.459], [8.289, 7.957, 3.559], [5.199, 9.046, 3.15], [10.456, 5.596, 8.902]], "In": [[10.241, 8.325, 6.563], [7.762, 7.031, 9.186], [10.36, 5.327, 4.146], [4.851, 7.214, 6.202], [5.395, 3.141, 2.212], [7.827, 0.446, 2.489], [3.414, 1.655, 8.002], [5.384, 0.922, 5.167], [8.739, 10.394, 9.466], [0.002, 6.825, 0.881], [6.33, 5.853, 3.694], [1.649, 9.62, 9.623], [10.714, 2.806, 2.307], [4.821, 8.996, 9.18], [3.129, 0.678, 2.735], [0.01, 2.408, 9.993], [4.986, 6.198, 0.879], [4.907, 0.715, 0.039], [5.475, 4.33, 9.348], [10.524, 10.103, 1.494], [0.147, 0.797, 4.764], [8.302, 4.891, 1.154], [1.047, 8.362, 3.693], [7.704, 5.628, 6.579], [2.717, 6.244, 9.124]], "O": [[6.223, 10.561, 6.656], [8.858, 0.2, 0.621], [0.76, 9.7, 5.216], [8.462, 8.567, 10.353], [6.246, 10.473, 9.606], [3.83, 8.484, 7.447], [10.339, 3.744, 8.43], [5.198, 2.185, 6.825], [1.66, 9.983, 2.322], [0.382, 8.773, 0.112], [9.924, 8.275, 2.579], [3.107, 8.073, 10.193], [4.314, 5.531, 7.903], [7.21, 5.082, 8.556], [7.271, 1.368, 4.256], [1.149, 2.471, 0.828], [3.814, 2.137, 1.199], [4.272, 10.288, 4.193], [3.411, 10.782, 9.455], [4.587, 5.066, 2.708], [2.774, 3.346, 6.444], [1.518, 1.829, 3.601], [9.23, 5.967, 10.424], [6.781, 7.644, 7.24], [4.316, 2.272, 3.886], [8.129, 1.584, 8.889], [9.404, 6.601, 7.682], [1.268, 5.739, 7.626], [6.539, 1.582, 1.25], [7.239, 3.966, 3.065], [10.225, 5.138, 2.095], [10.266, 1.413, 6.537], [9.912, 0.71, 2.957], [1.724, 7.117, 2.162], [9.289, 3.04, 0.593], [6.008, 7.868, 4.452], [5.074, 2.282, 9.395], [4.374, 7.654, 2.221], [0.014, 0.366, 9.461], [6.316, 4.494, 0.497], [8.001, 3.595, 6.177], [5.916, 7.495, 10.346], [5.726, 5.318, 5.625], [2.272, 0.516, 6.726], [3.731, 4.977, 10.564], [7.054, 9.372, 2.558], [8.647, 8.959, 5.079], [0.947, 5.8, 10.172], [2.027, 2.786, 9.14], [0.193, 7.011, 5.134], [7.45, 6.771, 2.079], [8.899, 9.602, 7.583], [4.348, 10.175, 1.521], [8.394, 6.184, 4.578], [3.052, 7.274, 4.977], [0.958, 9.066, 7.76], [9.88, 3.249, 4.157], [1.662, 4.854, 4.216]], "Zn": [[6.358, 1.086, 8.118], [4.586, 4.046, 6.502], [2.59, 3.153, 4.539], [7.857, 1.978, 10.765], [0.481, 0.24, 7.551], [2.73, 3.321, 0.082], [9.019, 2.586, 7.428], [1.838, 6.064, 5.852], [2.901, 8.635, 1.288], [3.005, 6.111, 3.291], [7.181, 8.404, 0.851], [2.507, 9.48, 6.426], [1.314, 3.758, 7.571]]}}, "structure_relaxed_by_dft": {"cubic_cell_side_angstrom": 10.865, "positions_angstrom": {"Ga": [[8.051, 3.008, 4.466], [7.42, 9.248, 6.45], [8.29, 7.966, 3.541], [5.188, 9.056, 3.15], [10.464, 5.593, 8.903]], "In": [[10.229, 8.343, 6.557], [7.775, 7.036, 9.193], [10.357, 5.322, 4.166], [4.836, 7.206, 6.205], [5.394, 3.142, 2.211], [7.835, 0.44, 2.488], [3.413, 1.651, 8.001], [5.366, 0.927, 5.178], [8.742, 10.396, 9.468], [10.862, 6.828, 0.882], [6.331, 5.857, 3.698], [1.672, 9.606, 9.608], [10.715, 2.807, 2.303], [4.844, 8.996, 9.163], [3.119, 0.683, 2.735], [0.023, 2.4, 9.991], [5.003, 6.204, 0.88], [4.914, 0.708, 0.042], [5.479, 4.32, 9.348], [10.542, 10.115, 1.475], [0.147, 0.811, 4.763], [8.306, 4.89, 1.158], [1.052, 8.361, 3.695], [7.695, 5.631, 6.58], [2.722, 6.248, 9.131]], "O": [[6.19, 10.56, 6.672], [8.861, 0.199, 0.618], [0.736, 9.709, 5.211], [8.491, 8.566, 10.36], [6.266, 10.467, 9.618], [3.818, 8.468, 7.455], [10.346, 3.742, 8.429], [5.208, 2.194, 6.832], [1.663, 9.986, 2.324], [0.419, 8.767, 0.112], [9.931, 8.283, 2.564], [3.135, 8.072, 10.196], [4.312, 5.529, 7.904], [7.203, 5.089, 8.559], [7.261, 1.348, 4.264], [1.157, 2.473, 0.829], [3.816, 2.126, 1.203], [4.248, 10.297, 4.203], [3.427, 10.78, 9.456], [4.589, 5.065, 2.707], [2.774, 3.313, 6.443], [1.518, 1.839, 3.598], [9.236, 5.961, 10.43], [6.764, 7.642, 7.25], [4.321, 2.278, 3.888], [8.135, 1.583, 8.895], [9.401, 6.603, 7.677], [1.273, 5.742, 7.63], [6.538, 1.579, 1.26], [7.24, 3.962, 3.066], [10.223, 5.143, 2.113], [10.304, 1.44, 6.549], [9.915, 0.721, 2.952], [1.718, 7.109, 2.163], [9.304, 3.044, 0.59], [5.989, 7.876, 4.469], [5.071, 2.273, 9.406], [4.367, 7.646, 2.229], [0.025, 0.351, 9.478], [6.32, 4.481, 0.497], [7.992, 3.6, 6.183], [5.932, 7.503, 10.35], [5.712, 5.323, 5.619], [2.292, 0.49, 6.729], [3.745, 4.982, 10.566], [7.055, 9.367, 2.562], [8.636, 8.966, 5.074], [0.961, 5.798, 10.184], [2.033, 2.785, 9.14], [0.174, 7.019, 5.134], [7.434, 6.768, 2.067], [8.879, 9.61, 7.581], [4.356, 10.174, 1.527], [8.383, 6.191, 4.579], [3.023, 7.34, 4.968], [0.952, 9.049, 7.76], [9.885, 3.243, 4.166], [1.67, 4.874, 4.245]], "Zn": [[6.361, 1.101, 8.126], [4.574, 4.048, 6.496], [2.601, 3.169, 4.526], [7.857, 1.991, 10.774], [0.496, 0.228, 7.556], [2.745, 3.322, 0.078], [9.021, 2.586, 7.431], [1.829, 6.106, 5.864], [2.895, 8.63, 1.282], [3.013, 6.116, 3.287], [7.181, 8.429, 0.84], [2.504, 9.457, 6.393], [1.314, 3.756, 7.558]]}}, "run_times": ["r²SCAN response to a field in our DFT code, 4 runs (99 to 101 atoms): 27 to 29 s each on one H100."]}